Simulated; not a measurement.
{"fragment": "PH", "formula": "PH", "face": "PtSi(011)", "about": "Part of a network of reactions for the thermal atomic layer deposition of PtSi on itself. The slab was cut from the crystal at rev-vdW-DF2's lattice (a = 5.657, b = 3.626, c = 5.967 Å), and is 8.2 Å thick, with its lowest 50% of atoms held and Si outermost. In rev-vdW-DF2 it had the lowest surface energy of 37 endings of 9 low-index faces that aren't polar, each in its smallest cell, at chemical potentials midway between those of the film's equilibria with its two neighbouring solids. In rev-vdW-DF2's tests of this slab with Cl, CO and an adatom, a finer k-mesh than the energies' moved an energy of adsorption by up to 0.02 eV (1.4%), and more held layers by 0.11 eV (9.7%), where the percentages are of those energies' mean size.", "method": "Plane-wave PAW DFT. rev-vdW-DF2 made the structures and vibrations, from starts that learned potentials proposed, and r²SCAN+rVV10, optB88-vdW and RPBE are single points on those structures. optB88-vdW is close kin to rev-vdW-DF2, so their agreement shows little, and RPBE has no dispersion, so it binds large fragments too weakly. A star marks what is adsorbed. Each fragment is alone in its cell on a clean face, where a film that grows is crowded and rough. Energies are electronic, with no zero-point energy unless they say so. The slab is Pt48Si48, with its lowest 48 atoms held, in a cell of 1.58 nm² by 22.5 Å, with a dipole correction. Its k-mesh is 2×2 shifted for structures and 2×2 shifted for energies, which are extrapolated from a Gaussian smearing of 0.2 eV. Each energy had a search for lower electronic states. rev-vdW-DF2's also tested for a magnet, and the other methods have spin only where it found one. Free molecules and solids were relaxed in rev-vdW-DF2 too, in cells and meshes of their own, and each method has one cutoff for them and the slab. Atoms count as bonded within 1.22 times the sum of their covalent radii plus 0.1 Å, and hollows of different stacking aren't told apart. Wavenumbers are with the slab held still, so by the reduced mass the stretch of a bond to one of its atoms is too low, by up to about half where that atom is much the lighter.", "search": "The learned potential PET-MAD relaxed 32 starts, which were made by docking it at random sites. It then tried 16 changes to the lowest. Another learned potential relaxed 48 more starts. DFT relaxed 5 of the proposed structures.", "known_errors": ["Against 9 binding energies of H, O and small molecules on Ru, Rh and Ir, derived from measurements, the mean absolute error was 0.33 eV (29% of the mean size) in rev-vdW-DF2, 0.49 (43%) in r²SCAN+rVV10, 0.33 (29%) in optB88-vdW and 0.29 (25%) in RPBE. In rev-vdW-DF2, all of them were too strong. RPBE's error is mostly that of NH₃ and two alkanes, which it binds too weakly or not at all. In rev-vdW-DF2, 7 differences between them of over 0.2 eV (0.61 on average) were 25% off, and 100% had the right sign. So rev-vdW-DF2 missed our pass mark (0.2 eV and 25%, with differences under 50% off and 85% right in sign). Trends between faces are barely tested. No measured case had a halogen, a precursor or a large ligand, or was on Mo or a compound.", "A random 75 early fragments were searched again, about three times as hard and from another seed. In rev-vdW-DF2 that found a state over 0.1 eV lower (3% of a mean formation energy) in 6 of them, by at most 0.8 eV. The larger ones among them had had about 50 to 65 starts on PET-MAD, where later ones have 112."], "formation_energy_eV": {"reaction": "PH3(g) → PH* + H2(g)", "rev-vdW-DF2": -0.6, "r²SCAN+rVV10": -0.67, "optB88-vdW": -0.57, "RPBE": -0.2, "range": "0.47 eV, 92% of their mean size (0.10 eV without RPBE)", "signs": "agree"}, "in_rev-vdW-DF2": {"bonded": "P to 1 Pt and 1 Si", "bonds_to_the_slab_Å": {"P1–Si(s)": [2.22], "P1–Pt(s)": [2.59]}, "own_bonds_Å": {"P1–H2": 1.44}, "bader_charge_e": -0.44, "bader_charges_e": {"P1": -0.01, "H2": -0.43}, "work_function_eV": {"clean": 5.07, "with_it": 5.1}, "d_band_centre_of_the_bonded_atoms_when_clean_eV": -3.52, "largest_move_of_a_slab_atom_Å": 0.08, "wavenumbers_cm-1": "94 160 326 571 650 2244", "poses_and_their_eV_above_it_on_the_structures_mesh": [["P to 1 Pt and 1 Si", 0.0], ["P to 1 Pt and 1 Si", 0.02], ["P to 1 Pt and 1 Si", 0.06], ["P to 1 Pt and 1 Si", 0.11]], "structure_Å": "P1 0.00 0.00 1.51; H2 -0.57 1.32 1.42; Pt(s) -0.51 -0.79 -0.90; Si(s) 1.56 0.45 -0.01"}, "run_times": ["a search for a fragment's poses with the learned potential PET-MAD (98 atoms): 89 s on 16 vCPUs (AMD EPYC).", "relaxations with a learned potential, and not DFT (98 atoms): 5 s on one shared H100.", "rev-vdW-DF2 relaxation of a slab, 6 runs (96 to 98 atoms): 43 to 750 s each on 16 vCPUs (AMD EPYC, Intel Xeon).", "rev-vdW-DF2 single point on a slab, with a search for lower electronic states, 3 runs (96 to 98 atoms): 43 to 648 s each on 16 vCPUs (AMD EPYC, Intel Xeon).", "r²SCAN+rVV10 single point on a slab, with a search for lower electronic states, 2 runs (96 to 98 atoms): 186 to 204 s each on 16 vCPUs (AMD EPYC).", "optB88-vdW single point on a slab, with a search for lower electronic states, 2 runs (96 to 98 atoms): 35 to 54 s each on 16 vCPUs (AMD EPYC).", "RPBE single point on a slab, with a search for lower electronic states, 2 runs (96 to 98 atoms): 36 to 42 s each on 16 vCPUs (AMD EPYC).", "rev-vdW-DF2 force constants of an adsorbate by finite differences in the DFT code (98 atoms): 178 s on 16 vCPUs (AMD EPYC)."]}